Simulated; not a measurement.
{"formula": "YHfIn", "space_group": "P4/nmm", "property": "magnetic ground state among collinear orders", "method": {"name": "r²SCAN", "program": "dft", "known_error": "On metals with no moment on V to Ni or in an f shell in our tests, it told rightly whether a magnet has a net moment or is an antiferromagnet in 4 of 7, gave moments to 7 of 18 that have no magnetic order, and made weak magnets' moments several times too large. Its competing phases and elements may have used any of our builds. Put on one zero, their energies agreed within 0.13 meV per atom in nine of ten, but about one magnetic run in fifty ended in another state."}, "notes": ["The moments are spins alone, and a site's is that within a sphere whose radius is about 0.4 of its atom's shortest bond.", "The values with spin–orbit coupling rest on a further run, with no atom moved and the spins started along c. All the others leave it out."], "caution": "Some of these results are doubtful; see the notes after them.", "structure": {"origin_choice": 2, "cell": {"a": 4.375, "c": 8.239}, "sites": [["Y", "2c", 0.25, 0.25, 0.3389], ["Hf", "2a", 0.75, 0.25, 0], ["In", "2c", 0.25, 0.25, 0.738]], "relaxed_in": "r²SCAN", "starting_structure": "a calculated one from the Alexandria database"}, "values": {"magnetic_order": "antiferromagnetic", "kind_of_order_is_decided_in_this_method": true, "net_moment_μB_per_formula_unit": 0.0, "site_moments_μB": {"Hf": [0.4, -0.4]}, "with_spin_orbit": {"sizes_of_spin_moments_μB": {"Hf": 0.23}}, "without_it_on_the_same_k_points": {"sizes_of_spin_moments_μB": {"Hf": 0.22}}, "list_of_orders": [{"order": "spins opposed in half of the Hf–Hf pairs at 3.10 Å, half at 4.39 Å and all at 8.17 Å (0.2 μB on Hf)", "energy_meV_per_magnetic_atom": -3.3}, {"order": "spins opposed in half of the Hf–Hf pairs at 3.10 Å, half at 4.39 Å and none at 8.17 Å (0.2 μB on Hf)", "energy_meV_per_magnetic_atom": -1.9}, {"order": "the ground state's order (spins opposed in none of the Hf–Hf pairs at 3.10 Å, none at 4.39 Å and all at 8.17 Å)", "energy_meV_per_magnetic_atom": -1.4}, {"order": "spins opposed in half of the Hf–Hf pairs at 3.10 Å, all at 4.39 Å and all at 8.17 Å (0.2 μB on Hf)", "energy_meV_per_magnetic_atom": -0.9}, {"order": "parallel spins (0.1 μB on Hf)", "energy_meV_per_magnetic_atom": 0}]}, "ground_state": {"method": "r²SCAN", "program": "dft", "energy_above_hull_meV_per_atom": 72}, "notes_on_the_results": {"notes": ["By their coarse meshes of k-points, the list's energies can be several meV off.", "Spins are parallel out to 6.92 Å, and opposed in all of the Hf–Hf pairs at 8.24 Å and in none at 8.75 Å. The spins form alternating (001) layers, 8.2 Å apart. DFT often gives a metal weak moments that the real one lacks, so this one's may not be real.", "This is the lowest state found from nine collinear starts. The list's distances and energies, per Hf, are from rougher runs with fewer k-points, on the structure relaxed from parallel spins. With the two compared states relaxed and with the full k-points, this state lies 5.8 meV per Hf below parallel spins. The list leaves out the state without moments, which lies at +2.9."]}}